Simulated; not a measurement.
{"formula": "Sc3Au2Zn4", "space_group": "C2/m", "property": "plasma frequency and Fermi velocity", "method": {"name": "r²SCAN", "program": "The DFT code and BoltzTraP2 26.3.1", "known_error": "In our tests on 28 metals, its plasma frequencies missed the measured ones by 13% in the median and were mostly too high, most of all in the magnets Fe and FeSn, at 1.7 and 2.6 times the measured."}, "notes": ["BoltzTraP2 interpolated the bands from 2664 irreducible k-points. The sums over the Fermi surface are at 300 K, without spin–orbit coupling. The plasma frequency is Drude's, unscreened. All electrons are taken to have one mean free path λ, which isn't calculated. Correlations that make electrons heavier are left out."], "values": {"plasma_frequency_eV": 4.39, "rms_fermi_velocity_1e5_m_per_s": 5.34, "resistivity_times_mean_free_path_1e-16_ohm_m2": 14.5, "lowest_plasma_frequency_eV": 3.57, "highest_plasma_frequency_eV": 5.36, "resistivity_times_mean_free_path_along_best_axis_1e-16_ohm_m2": 9.91, "resistivity_times_mean_free_path_along_worst_axis_1e-16_ohm_m2": 20.7}, "structure": {"cell": {"a": 9.893, "b": 4.408, "c": 8.239, "beta": 118.38}, "sites": [["Sc", "2a", 0, 0, 0], ["Sc", "4i", 0.3303, 0, 0.3376], ["Au", "4i", 0.3929, 0, 0.7276], ["Zn", "4i", 0.0544, 0, 0.3932], ["Zn", "4i", 0.2835, 0, 0.9568]], "relaxed_in": "r²SCAN", "starting_structure": "a calculated one from the Alexandria database"}, "ground_state": {"method": "r²SCAN", "program": "dft", "energy_above_hull_meV_per_atom": 2, "magnetic_order": "none"}, "notes_on_the_results": {"notes": ["The plasma frequency is 5.36 eV at 17° from the normal to the bc plane, 4.04 along b and 3.57 at 17° from c, with a root mean square of 4.39. On their own k-mesh, these sums have 0.45 states per eV and atom at the Fermi level.", "The resistivity times λ is 9.91 × 10⁻¹⁶ Ω m² at 16° from the normal to the bc plane, 17.4 along b and 20.7 at 16° from c, with a harmonic mean of 14.5."]}, "run_times": {"this_property": ["r²SCAN single point with band energies, 8 runs (9 atoms, 288 k-points): from 11 s (bands at 134 k-points) to 29 s (bands at 1,332 k-points) on 16 vCPUs, summing to 2.5 min.", "BoltzTraP2, band interpolation and Boltzmann transport, 4 runs (9 atoms): from 4 s (5 bands, 134 irreducible k-points) to 36 s (6 bands, 2,664 irreducible k-points) on 4 vCPUs (AMD EPYC), summing to 53 s.", "Together these used 44 vCPU-minutes."]}}